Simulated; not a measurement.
{"formula": "ZrNb2C2", "space_group": "Immm", "property": "surface energy and work function", "of": {"face": "(0 0 1)", "terminations": ["C, with Nb at 0.18 Å beneath it as cut", "Zr, with C at 1.67 Å beneath it as cut"]}, "method": {"name": "r²SCAN on a slab", "program": "dft", "known_error": "In our r²SCAN tests, work functions were 0.2 eV too low on average and up to 0.7 (37 faces of 16 crystals), and five elements' mean surface energies within 21% of measurement; compounds' are untested."}, "notes": ["The surface stress is rough: in our test on one face of a metal, it went from 0.8 to 1.9 N/m with the mesh and the thickness.", "The cut breaks 35.2 Zr–Nb (3.13 to 3.30 Å) and 14.1 Zr–C (2.33 Å) bonds per nm², for the two new faces together.", "The slab's two sides differ, so its energy and stress are their means, and any pair of numbers is in the order of the terminations.", "The slab is bare and stoichiometric. A learned potential (PET-OMat) chose its cut and starting positions, from which r²SCAN relaxed it, with its middle held. A reconstruction may have been missed, and no other thickness was tried."], "values": {"mean_surface_energy_J_per_m2": 2.74, "work_function_eV": [3.75, 2.99], "mean_tensile_surface_stress_averaged_over_directions_N_per_m": 0.1, "outer_atoms_move_out_from_slab_middle_A": [{"C": -0.09}, {"Zr": -0.14}]}, "structure": {"cell": {"a": 3.249, "b": 4.37, "c": 9.975}, "sites": [["Zr", "2a", 0, 0, 0], ["Nb", "4i", 0, 0, 0.3136], ["C", "4j", 0.5, 0, 0.1678]], "relaxed_in": "r²SCAN", "starting_structure": "a calculated one from the Alexandria database", "slab": {"atoms": 15, "thickness_A": 15.0, "surface_cell": {"a": 3.25, "b": 4.37, "gamma": 90.0}}}, "ground_state": {"method": "r²SCAN", "program": "dft", "energy_above_hull_meV_per_atom": 19, "magnetic_order": "none"}, "notes_on_the_results": {"notes": ["Another cut of this face gives 2.72 J/m²."]}, "run_times": {"this_property": ["The learned potential PET-OMat, first guess at the structure, which DFT may not use (5 atoms): 13 s on 4 vCPUs (Intel Xeon).", "The learned potential PET-OMat, screening and relaxations of candidate slabs, 3 runs (at most 112 atoms): from 25 s (1 face) to 2.1 min (14 faces) on 16 vCPUs (AMD EPYC), summing to 3.1 min.", "r²SCAN relaxation in a fixed cell, 2 runs (cell with vacuum): 96 s (30 atoms, 45 k-points, 5 steps) and 1.9 min (20 atoms, 84 k-points, 6 steps) on 4 vCPUs.", "r²SCAN relaxation in a fixed cell, 2 runs (cell with vacuum): 19 s (15 atoms, 108 k-points, 5 steps) and 24 s (30 atoms, 54 k-points, 4 steps) on 16 vCPUs (AMD EPYC).", "r²SCAN single point, 6 runs: from 33 s (5 atoms, 2,873 k-points) to 2.8 min (20 atoms, 170 k-points, cell with vacuum) on 4 vCPUs, summing to 10 min.", "r²SCAN single point, 2 runs (cell with vacuum): 20 s (15 atoms, 221 k-points) and 37 s (30 atoms, 117 k-points) on 16 vCPUs (AMD EPYC).", "Together these used 2.2 vCPU-hours.", "These runs were for 4 cuts of its faces together."]}}